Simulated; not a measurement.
{"formula": "C9H11NO3S", "space_group": "P2_1/m", "property": "electric field gradients and quadrupole couplings", "method": {"name": "r²SCAN+rVV10", "program": "dft", "known_error": "In our tests on 74 crystals, 83 quadrupole couplings of various elements lay typically 10% from the measured ones, and within 25% four times in five, though small ones can be far off."}, "notes": ["The gradients are for atoms at rest. Vzz is the tensor's principal value of largest size. A coupling is the size of eQVzz/h, for the isotope's tabulated quadrupole moment Q (Stone, IAEA, INDC(NDS)-0833, 2021). A site's number counts its element's sites in the structure's order.", "Our tests had no ²H, and no ¹⁴N in a molecule. Where water or a CH₃, NH₃ or NH₄ group turns, a measured coupling is an average, and can be far smaller.", "The remaining notes are on the crystal's structure and ground state.", "In a crystal of molecules, the gap in r²SCAN+rVV10 was typically 35 to 45% narrower than by G₀W₀ in our tests."], "caution": "Some of these results are doubtful; see the notes after them.", "values": {"sites": {"C1": {"Vzz_1e21_V_per_m2": 3.5, "asymmetry": 0.47}, "C2": {"Vzz_1e21_V_per_m2": 2.6, "asymmetry": 0.14}, "C3": {"Vzz_1e21_V_per_m2": 1.98, "asymmetry": 0.45}, "C4": {"Vzz_1e21_V_per_m2": -4.11, "asymmetry": 0.51}, "C5": {"Vzz_1e21_V_per_m2": 5.62, "asymmetry": 0.18}, "C6": {"Vzz_1e21_V_per_m2": -2.36, "asymmetry": 0.9}, "C7": {"Vzz_1e21_V_per_m2": 2.81, "asymmetry": 0.9}, "C8": {"Vzz_1e21_V_per_m2": 0.7, "asymmetry": 0.24}, "H1": {"Vzz_1e21_V_per_m2": 3.0, "asymmetry": 0.04, "isotope": "2H", "quadrupole_coupling_size_MHz": 0.207, "highest_NQR_line_MHz": 0.157}, "H2": {"Vzz_1e21_V_per_m2": 2.6, "asymmetry": 0.08, "isotope": "2H", "quadrupole_coupling_size_MHz": 0.18, "highest_NQR_line_MHz": 0.138}, "H3": {"Vzz_1e21_V_per_m2": 2.87, "asymmetry": 0.07, "isotope": "2H", "quadrupole_coupling_size_MHz": 0.198, "highest_NQR_line_MHz": 0.152}, "H4": {"Vzz_1e21_V_per_m2": 2.7, "asymmetry": 0.11, "isotope": "2H", "quadrupole_coupling_size_MHz": 0.187, "highest_NQR_line_MHz": 0.145}, "H5": {"Vzz_1e21_V_per_m2": 3.52, "asymmetry": 0.18, "isotope": "2H", "quadrupole_coupling_size_MHz": 0.243, "highest_NQR_line_MHz": 0.193}, "H6": {"Vzz_1e21_V_per_m2": 2.77, "asymmetry": 0.04, "isotope": "2H", "quadrupole_coupling_size_MHz": 0.192, "highest_NQR_line_MHz": 0.146}, "H7": {"Vzz_1e21_V_per_m2": 2.77, "asymmetry": 0.03, "isotope": "2H", "quadrupole_coupling_size_MHz": 0.191, "highest_NQR_line_MHz": 0.145}, "H8": {"Vzz_1e21_V_per_m2": 2.86, "asymmetry": 0.03, "isotope": "2H", "quadrupole_coupling_size_MHz": 0.198, "highest_NQR_line_MHz": 0.15}, "O1": {"Vzz_1e21_V_per_m2": 13.3, "asymmetry": 0.11, "isotope": "17O", "quadrupole_coupling_size_MHz": 8.25, "highest_NQR_line_MHz": 2.47}, "O2": {"Vzz_1e21_V_per_m2": 15.5, "asymmetry": 0.21, "isotope": "17O", "quadrupole_coupling_size_MHz": 9.6, "highest_NQR_line_MHz": 2.86}, "O3": {"Vzz_1e21_V_per_m2": -15.9, "asymmetry": 0.11, "isotope": "17O", "quadrupole_coupling_size_MHz": 9.87, "highest_NQR_line_MHz": 2.95}, "N": {"Vzz_1e21_V_per_m2": -7.14, "asymmetry": 0.34, "Vzz_axis": "along b", "isotope": "14N", "quadrupole_coupling_size_MHz": 3.53, "highest_NQR_line_MHz": 2.94}, "S": {"Vzz_1e21_V_per_m2": -19.0, "asymmetry": 1.0, "isotope": "33S", "quadrupole_coupling_size_MHz": 32.0, "highest_NQR_line_MHz": 18.4}}}, "structure": {"cell": {"a": 7.563, "b": 6.574, "c": 10.256, "beta": 106.93}, "sites": [["C", "2e", 0.03, 0.25, 0.0726], ["C", "2e", 0.1047, 0.25, 0.2111], ["C", "2e", 0.2991, 0.25, 0.2365], ["C", "2e", 0.3312, 0.25, 0.1123], ["C", "2e", 0.3321, 0.25, 0.6694], ["C", "2e", 0.6671, 0.25, 0.7377], ["C", "2e", 0.8388, 0.25, 0.9875], ["C", "4f", 0.2354, 0.0586, 0.6925], ["H", "2e", 0.0276, 0.25, 0.2844], ["H", "2e", 0.3565, 0.25, 0.5696], ["H", "2e", 0.4017, 0.25, 0.335], ["H", "2e", 0.4544, 0.25, 0.0793], ["H", "2e", 0.9413, 0.25, 0.8224], ["H", "4f", 0.0957, 0.0564, 0.622], ["H", "4f", 0.2264, 0.0529, 0.7968], ["H", "4f", 0.309, 0.5765, 0.6752], ["O", "2e", 0.1688, 0.25, 0.0113], ["O", "2e", 0.514, 0.25, 0.7723], ["O", "2e", 0.7104, 0.25, 0.0366], ["N", "2e", 0.8222, 0.25, 0.8484], ["S", "2e", 0.6929, 0.25, 0.5822]], "relaxed_in": "r²SCAN+rVV10", "starting_structure": "a measured one from the Crystallography Open Database"}, "ground_state": {"method": "r²SCAN+rVV10", "program": "dft", "energy_above_hull_meV_per_atom": 226, "magnetic_order": "none"}, "notes_on_the_results": {"notes": ["By Löwdin's projections, N's p orbital along the axis of Vzz holds 1.58 electrons, and the two across it 1.24 each on average. These counts move charge from anions to cations, so they compare only between sites with like neighbours, and to about 0.03 electron. In our tests such counts followed large changes of a gradient, but not always those of about 10%.", "Where the asymmetry is near 1, Vzz's sign and axis say little.", "The remaining notes are on the crystal's structure and ground state.", "Its volume ends 8% smaller and its cell's b ends 6% shorter than in the measured structure from which it began. The calculation leaves out thermal and zero-point expansion."]}, "run_times": {"this_property": ["r²SCAN+rVV10 single point with electric field gradients (50 atoms, 72 k-points): 12 s on 16 vCPUs (AMD EPYC).", "r²SCAN+rVV10 single point (50 atoms, 72 k-points): 22 s on 16 vCPUs (AMD EPYC).", "Together these used 9.1 vCPU-minutes."]}}